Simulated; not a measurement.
{"formula": "Li4(BH4)(NH2)3", "space_group": "I2_13", "property": "piezoelectric response", "method": {"name": "r²SCAN, from the Berry phases and stresses of strained cells, the Born charges and the vibrations at Γ, at 0 K", "program": "dft", "known_error": "In our tests of r²SCAN on three crystals like wurtzite, d₃₃ was 2 to 20% from the measured one, and a soft crystal's coefficients, or those whose electrons' and atoms' parts largely cancel, can be much further off."}, "notes": ["The H nuclei's zero-point motion is left out, and can change the response greatly where a hydrogen bond is short or a group of atoms turns easily.", "The coefficients are the independent ones of one domain, in Voigt's notation, with x along a and y in the plane of a and b. e is for a held strain, and d for a free crystal. Both change sign in the inverted crystal.", "The remaining notes are on the crystal's structure and ground state.", "The gap in r²SCAN is typically 20 to 30% too narrow, by our tests."], "caution": "Some of these results are doubtful; see the notes after them.", "values": {"largest_longitudinal_e_C_per_m2": 0.04, "largest_longitudinal_d_pC_per_N": 1.4, "largest_shear_d_pC_per_N": null, "size_of_hydrostatic_d_pC_per_N": 0.0, "largest_longitudinal_g_mV_m_per_N": null, "largest_thickness_coupling_k2_percent": 0.1, "largest_shear_thickness_coupling_k2_percent": 0.2, "largest_clamped_film_e31f_C_per_m2": 0.04, "largest_harvesting_figure_GPa": 0.03, "e_C_per_m2": {"e14": -0.04}, "d_pC_per_N": null, "elastic_constants_GPa": {"C11": 36.1, "C12": 17.6, "C44": 15.0}}, "structure": {"cell": {"a": 10.472}, "sites": [["Li", "8a", 0.267, 0.267, 0.267], ["Li", "12b", 0.7304, 0, 0.25], ["Li", "12b", 0.9676, 0, 0.25], ["B", "8a", 0.1385, 0.1385, 0.1385], ["N", "24c", 0.1104, 0.3675, 0.8475], ["H", "8a", 0.0713, 0.0713, 0.0713], ["H", "24c", 0.0547, 0.4468, 0.8568], ["H", "24c", 0.0721, 0.3346, 0.3689], ["H", "24c", 0.1056, 0.1324, 0.2501]], "relaxed_in": "r²SCAN", "starting_structure": "a measured one from the Crystallography Open Database"}, "ground_state": {"method": "r²SCAN", "program": "dft", "energy_above_hull_meV_per_atom": 5, "magnetic_order": "none"}, "notes_on_the_results": {"notes": ["Strain coefficient, for a free crystal, as calculated but too unsure to count: d₁₄ = −2.5 pC/N.", "The longitudinal e is largest in size along [111], at −0.04 C/m². Of that, +0.06 comes from the electrons with the atoms held, and −0.10 from the atoms' shifts, to which the vibration at 387 cm⁻¹ (46% Li, 39% N and 14% H, by kinetic energy) gives −0.05.", "A plate's most nearly longitudinal thickness vibration has a coupling k² of up to 0.1%, with the plate's normal along [111]. Along it, the static permittivity with the cell held is 5.7, and the stiffness against stretching is 44 GPa. A shear thickness vibration's k² is up to 0.2%, with the normal along (x, y, z) = (0.71, 0.00, 0.71). Its motion is along (x, y, z) = (0.00, 1.00, 0.00), with an e of 0.04 C/m² in size and a stiffness at zero field of 15.0 GPa. The static permittivity along that normal is 5.7.", "In a film that its substrate holds in the plane, the transverse coefficient e₃₁,f, which is the charge on its faces for a stretch in the plane, is up to 0.04 C/m² in size, with the film's normal along [001]. The harvesting figure e₃₁,f²/ε is under 0.1 GPa.", "The strain coefficients d are too unsure to count one by one, since together they would change by more than a quarter with C₁₁, C₂₂, … C₆₆ each 1 GPa stiffer and the vibrations stiffer by their likely error. Most of that change comes from the vibrations, the lowest of which is at 100 cm⁻¹. So stiffened, a plate's largest voltage coefficient g would be 21.3 mV m/N and the largest shear coefficient would be 1.8 pC/N. The largest longitudinal d is less sensitive, and is 1.4 pC/N in size, with the field along [111]. The crystal isn't polar, so an equal pressure on all sides gives no polarisation.", "No total e here reaches 0.1 C/m², and two programs' values can differ by 0.02 C/m², so e and the figures that follow from it are rough.", "Those oversensitive figures came out as follows: a plate's largest g 28.4 mV m/N and the largest shear coefficient 2.5 pC/N.", "The remaining notes are on the crystal's structure and ground state.", "Its volume ends 6% smaller than in the measured structure from which it began, which is beyond the usual error."]}, "run_times": {"this_property": ["r²SCAN DFPT Γ-point phonons, permittivity and Born charges with their ground state (72 atoms, 3×3×3 k-mesh, further k-points of its own for the field's response): 2.5 min on 16 vCPUs (AMD EPYC).", "r²SCAN single point with Berry-phase polarisation (72 atoms, 3×3×3 k-mesh): 17 s on 4 vCPUs (AMD EPYC).", "r²SCAN single point with Berry-phase polarisation, 2 runs (72 atoms, 3×3×3 k-mesh): 12 s each on 16 vCPUs (AMD EPYC).", "Together these used 47 vCPU-minutes."]}}